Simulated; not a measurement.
{"what": "The passage of one Li atom through monolayer 1H-MoTe₂ with O in place of one Te of the upper face.", "series": ["Metals through monolayer 1H-MoTe₂ with O in place of one Te of the upper face (the metal changes)", "Li through openings in monolayer 1H-MoTe₂ (the opening changes)", "Li through sheets with O in place of one chalcogen of the upper face (the sheet changes)"], "method": "Plane-wave PAW DFT in our DFT code, with a smooth cutoff about 540 eV, Gaussian smearing of 0.01 eV, a dipole correction and a search for lower electronic states at each minimum and top. Structures, and every value that names no other method, are from r²SCAN+rVV10 on Γ alone, at its own lattice constant. The values of HSE06+rVV10, rev-vdW-DF2, RPBE are single points at those structures, and not their own minima or saddles. HSE06's rVV10 has our DFT code's own fitted damping. RPBE has no dispersion. Each value under energies includes the change that r²SCAN+rVV10 gave on a Γ-centred 3×3 k-mesh. The periodic cell is neutral, with one guest, and the sheet free-standing, with no substrate, metal film or field. Energies are static, with no zero-point or thermal terms, and with collinear spin and no spin–orbit coupling.", "search": "The learned potential PET-MAD-S 1.6 proposed the structures: it dropped the atom on up to ten spots of each face (or of one, where they're alike) and put it at 16 random places in the sheet, all within 2.6 Å of the defect's middle, and relaxed 14 ways through, of which 3 had their minima relaxed in DFT. The minima and tops given here were then relaxed in r²SCAN+rVV10, with every atom free and the cell fixed, the tops by a climbing elastic band. The atom was also dropped into the widest channel in r²SCAN+rVV10 itself. The path is the lowest over all those hops, which may be joined through copies by symmetry. Hops that looked far lower than the highest weren't climbed. No path was tried on which the atom stays behind in place of one of the sheet's, so a lower route may exist. The landings and the path were chosen on the coarser k-mesh. In choosing the deepest minimum, one more within 0.15 eV of the lowest was also compared on the finer one.", "lab_check": "The barriers are unchecked, as we found no measured one for a metal's passage through a known opening. Against related measurements, mostly on supported sheets or bulk crystals, r²SCAN+rVV10 missed two of our marks. Taking a top under the free atom's energy plus 0.3 eV as passable, it gave 4 of 5 reported outcomes (3 of them inferred with DFT's help), but not the only one that was blocked, Au at bilayer silica. For K on graphene it gave a binding 46% (0.46 eV) stronger, and a height just over 7% lower, than those on graphite, against marks of 25% and 7%. It met our marks on 6 bond lengths in graphene's holes (1.2% off on average; 4 are EXAFS fits of N-doped carbon powders) and on adatoms' sites and magnetism (5 of 6 right, but not Co's site).", "known_errors": "The search can miss a lower path or minimum. A second one, with other random starts and twice the effort, moved 5 of 58 random cases' barriers by over 0.1 eV: one down by 0.4 eV (53%), and four up by 8 to 14%. Another learned potential led DFT to a barrier over 0.1 eV lower in 2 of 27 (by 4 to 5%), and to such a deeper minimum in 1 of 28 (by 7% of its binding). Cells about twice as large moved 10 barriers by 0.05 eV on average (1.5% of their mean, but 45% of the smallest), and their binding energies by up to 7%, though the cases that depend most on the k-mesh weren't among them. In 4 cases VASP, on the same structures, differed by up to 0.02 eV in the barrier (at most 8%) and up to 0.13 eV in the binding energy (29% of that one).", "definitions": "A minimum counts if the guest has pulled none of the sheet's atoms from its place and lies within 3.4 Å of the defect's axis, or else only where no other was found. A landing is the lowest such one that an atom dropped from that side relaxed into, which can lie within the sheet, or at which the proposed paths stopped at over 2.3 Å from the middle on that side, if the way from there has the same top. A barrier is the path's top over that landing, so it leaves out the energy to get away again afterwards. The binding energy is the free atom's and the empty sheet's, less that of the deepest minimum that counts, which needn't lie on the path. A height is over the sheet's middle plane, as that lies about the atom. The solid metal is bcc Li.", "empty_sheet": {"cell": "Mo21O1Te41", "unstrained_lattice_constant_A": 3.54, "faces_are_alike": false, "widest_straight_channel_radius_to_the_nuclei_A": 1.92, "cell_moment_muB": {"r²SCAN+rVV10": 0.0, "HSE06+rVV10": 0.0, "rev-vdW-DF2": 0.0, "RPBE": 0.0}, "highest_filled_and_lowest_empty_level_from_the_upper_vacuum_eV": {"r²SCAN+rVV10": [-5.13, -4.0], "HSE06+rVV10": [-5.37, -3.89]}, "about": "This is the lowest form that was found from starts near the plain cut. One whose atoms have hopped to other sites could be lower.", "largest_move_as_the_opening_relaxed_A": 0.35}, "free_atom_moment_muB": {"r²SCAN+rVV10": 1.0, "HSE06+rVV10": 1.0, "rev-vdW-DF2": 1.0, "RPBE": 1.0}, "energies": {"barrier_from_above_eV": {"r²SCAN+rVV10": 2.78, "HSE06+rVV10": 2.71, "rev-vdW-DF2": 2.82, "RPBE": 2.64}, "barrier_from_below_eV": {"r²SCAN+rVV10": 2.13, "HSE06+rVV10": 2.07, "rev-vdW-DF2": 2.16, "RPBE": 2.05}, "binding_energy_eV": {"r²SCAN+rVV10": 2.34, "HSE06+rVV10": 2.56, "rev-vdW-DF2": 2.11, "RPBE": 1.78}, "top_over_the_free_atom_eV": {"r²SCAN+rVV10": 0.43, "HSE06+rVV10": 0.15, "rev-vdW-DF2": 0.7, "RPBE": 0.86}, "deepest_minimum_over_the_solid_metal_eV": {"r²SCAN+rVV10": -0.72}, "top_over_the_solid_metal_eV": {"r²SCAN+rVV10": 2.06}, "deepest_minimum_over_an_adatom_on_the_perfect_sheet_eV": {"r²SCAN+rVV10": -0.85, "HSE06+rVV10": -0.96, "rev-vdW-DF2": -0.79, "RPBE": -0.76}, "top_over_an_adatom_on_the_perfect_sheet_eV": {"r²SCAN+rVV10": 1.92, "HSE06+rVV10": 1.75, "rev-vdW-DF2": 2.03, "RPBE": 1.89}}, "agreement": {"barrier_from_above": "The 4 functionals span 0.18 eV (6% of r²SCAN+rVV10's value), and agree on the sign.", "binding_energy": "The 4 functionals span 0.78 eV (33% of r²SCAN+rVV10's value), and agree on the sign.", "top_over_the_free_atom": "The 4 functionals span 0.71 eV (165% of r²SCAN+rVV10's value), and agree on the sign."}, "rates": {"about": "log₁₀ of the passages a second of an atom at the upper landing, by Arrhenius's law with an assumed, and not calculated, attempt frequency of 10¹³ per second. It leaves out getting away on the far side, and the atom's leaving by easier ways.", "at_100_C": {"r²SCAN+rVV10": -24.5, "HSE06+rVV10": -23.6, "rev-vdW-DF2": -25.1, "RPBE": -22.7, "spread_in_decades": 2.4}, "at_400_C": {"r²SCAN+rVV10": -7.8, "HSE06+rVV10": -7.3, "rev-vdW-DF2": -8.1, "RPBE": -6.8, "spread_in_decades": 1.3}}, "landing_from_above": {"height_A": 2.71, "nearest_neighbours_A": {"O": [1.81], "Mo": [2.85]}, "guest_hirshfeld_moment_muB": 0.01, "guest_bader_charge_e": 0.91, "largest_move_of_a_sheet_atom_A": 0.13, "cell_moment_muB": {"r²SCAN+rVV10": 1.0, "HSE06+rVV10": 1.0, "rev-vdW-DF2": 1.0, "RPBE": 1.0}, "highest_filled_and_lowest_empty_level_from_the_upper_vacuum_eV": {"r²SCAN+rVV10": [-4.15, -3.74], "HSE06+rVV10": [-4.61, -3.65]}}, "landing_from_below": {"height_A": -3.43, "nearest_neighbours_A": {"Te": [2.67, 2.67, 2.71]}, "guest_hirshfeld_moment_muB": 0.0, "guest_bader_charge_e": 0.9, "largest_move_of_a_sheet_atom_A": 0.15, "cell_moment_muB": {"r²SCAN+rVV10": 1.0, "HSE06+rVV10": 1.0, "rev-vdW-DF2": 1.0, "RPBE": 1.0}, "highest_filled_and_lowest_empty_level_from_the_upper_vacuum_eV": {"r²SCAN+rVV10": [-4.47, -4.02], "HSE06+rVV10": [-4.93, -3.92]}}, "top_of_the_path": {"height_A": -0.9, "nearest_neighbours_A": {"Te": [2.38, 2.38, 2.44], "Mo": [2.41, 2.41, 2.51]}, "guest_hirshfeld_moment_muB": 0.02, "guest_bader_charge_e": 0.8, "largest_move_of_a_sheet_atom_A": 0.31, "cell_moment_muB": {"r²SCAN+rVV10": 1.0, "HSE06+rVV10": 1.0, "rev-vdW-DF2": 1.0, "RPBE": 1.0}, "highest_filled_and_lowest_empty_level_from_the_upper_vacuum_eV": {"r²SCAN+rVV10": [-4.98, -4.14], "HSE06+rVV10": [-5.34, -3.97]}, "energy_of_bending_the_sheet_alone_eV": 1.61}, "path": {"about": "From above to below, in r²SCAN+rVV10, without the finer mesh. Energies count from the landing from above, and the images' include the smearing's entropy.", "steps": [{"minimum_eV": 0.0, "height_A": 2.71, "nearest_neighbours_A": {"O": [1.81], "Mo": [2.85]}}, {"hop": "climbed", "top_eV": 2.77, "images_height_A": [2.71, 2.69, 1.98, 1.01, -0.01, -0.9, -1.68, -2.61, -3.57], "images_eV": [0.0, 0.01, 0.74, 2.06, 2.44, 2.77, 2.16, 1.34, 0.81], "images_cell_moment_muB": [1.0, 1.0, 1.0, 1.0, 1.0, 1.0, 1.0, 1.0, 1.0]}, {"minimum_eV": 0.81, "height_A": -3.57, "nearest_neighbours_A": {"Te": [2.71, 2.75, 2.83]}}, {"hop": "not climbed, as it looked far lower than the highest"}, {"minimum_eV": 0.65, "height_A": -3.43, "nearest_neighbours_A": {"Te": [2.67, 2.67, 2.71]}}], "crosses_this_far_from_the_axis_A": 2.0, "higher_paths_tops_eV": [2.92, 3.58]}, "structures": {"about": "Cartesian positions in Å, from r²SCAN+rVV10, of the guest and of 24 of the sheet's atoms about its way.", "cell": [[15.928, 3.065, 0.0], [-10.619, 12.261, 0.0], [0.0, 0.0, 18.0]], "empty": ["Mo -1.58 0.92 -0.10", "O 0.00 0.00 0.85", "Te 0.00 0.00 -2.14", "Mo -3.54 4.06 0.02", "Te -1.72 2.95 1.76", "Te -1.78 3.04 -1.80", "Mo 3.52 -2.03 -0.02", "Mo 1.58 0.91 -0.10", "Te 3.41 0.01 1.76", "Te 3.52 0.02 -1.80", "Mo 0.00 4.06 -0.02", "Te 1.72 2.94 1.76", "Te 1.78 3.03 -1.80", "Te 0.00 6.09 1.82", "Te 0.00 6.13 -1.79", "Mo 3.54 4.05 0.02", "Mo -3.52 -2.03 -0.02", "Te -1.69 -2.96 1.76", "Te -1.75 -3.06 -1.80", "Te -3.40 0.02 1.76", "Te -3.52 0.02 -1.80", "Mo 0.00 -1.82 -0.10", "Te 1.69 -2.96 1.76", "Te 1.74 -3.06 -1.80"], "landing_from_above": ["Li -0.62 0.37 2.55", "Mo -1.48 0.87 -0.12", "O 0.09 -0.05 0.93", "Te 0.06 -0.04 -2.14", "Mo -3.62 4.12 0.03", "Te -1.75 2.96 1.71", "Te -1.82 3.04 -1.77", "Mo 3.54 -2.04 -0.02", "Mo 1.65 0.90 -0.10", "Te 3.45 0.00 1.76", "Te 3.56 0.01 -1.81", "Mo 0.01 4.07 -0.02", "Te 1.71 2.94 1.76", "Te 1.77 3.03 -1.80", "Te -0.01 6.09 1.81", "Te 0.00 6.13 -1.79", "Mo 3.53 4.04 0.03", "Mo -3.52 -2.04 -0.02", "Te -1.69 -2.96 1.76", "Te -1.74 -3.05 -1.80", "Te -3.43 0.04 1.71", "Te -3.54 0.07 -1.76", "Mo 0.04 -1.87 -0.10", "Te 1.72 -2.98 1.76", "Te 1.77 -3.08 -1.80"], "landing_from_below": ["Li -1.91 1.11 -3.54", "Mo -1.45 0.85 -0.15", "O 0.09 -0.05 0.83", "Te 0.12 -0.07 -2.20", "Mo -3.65 4.13 0.03", "Te -1.76 2.93 1.68", "Te -1.83 3.08 -1.74", "Mo 3.53 -2.03 -0.02", "Mo 1.64 0.90 -0.12", "Te 3.43 0.01 1.76", "Te 3.58 0.01 -1.81", "Mo 0.02 4.07 -0.03", "Te 1.71 2.91 1.75", "Te 1.79 3.03 -1.81", "Te -0.01 6.07 1.82", "Te 0.00 6.14 -1.79", "Mo 3.53 4.04 0.02", "Mo -3.51 -2.05 -0.03", "Te -1.67 -2.95 1.75", "Te -1.74 -3.07 -1.81", "Te -3.40 0.06 1.68", "Te -3.57 0.05 -1.73", "Mo 0.04 -1.87 -0.12", "Te 1.71 -2.97 1.76", "Te 1.78 -3.10 -1.80"], "top_of_the_path": ["Li 0.00 1.99 -1.07", "Mo -1.83 0.74 -0.14", "O 0.00 0.07 0.69", "Te 0.00 -0.14 -2.26", "Mo -3.63 4.10 0.03", "Te -1.71 2.92 1.60", "Te -1.95 3.10 -1.84", "Mo 3.56 -2.03 -0.01", "Mo 1.84 0.74 -0.14", "Te 3.50 -0.02 1.82", "Te 3.67 -0.06 -1.90", "Mo 0.00 4.30 -0.09", "Te 1.71 2.92 1.60", "Te 1.96 3.10 -1.84", "Te 0.00 6.13 1.86", "Te 0.01 6.25 -1.89", "Mo 3.63 4.10 0.03", "Mo -3.55 -2.03 -0.01", "Te -1.69 -2.93 1.77", "Te -1.75 -3.07 -1.78", "Te -3.49 -0.02 1.82", "Te -3.66 -0.05 -1.90", "Mo 0.00 -1.82 -0.10", "Te 1.69 -2.92 1.77", "Te 1.75 -3.08 -1.77"]}, "run_times": ["relaxation with r²SCAN+rVV10 in our DFT code (3 atoms): 9 s on 8 vCPUs (AMD EPYC).", "starting structures, relaxed by the learned potential PET-MAD-S 1.6 (63 atoms): 37 s on 4 vCPUs (AMD EPYC).", "r²SCAN+rVV10 relaxations in our DFT code, with searches for lower electronic states, 14 runs (63 to 64 atoms): 151 to 720 s each on 16 vCPUs (AMD EPYC, Intel Xeon).", "a search for resting places and paths, by the learned potential PET-MAD-S 1.6 (64 atoms): 510 s on 8 vCPUs (AMD EPYC).", "r²SCAN+rVV10 climbing elastic band in our DFT code, with a search for lower electronic states at its top, 5 runs (64 atoms): 1,609 to 4,384 s each on 16 vCPUs (AMD EPYC).", "single points in our DFT code, with searches for lower electronic states, by r²SCAN+rVV10, rev-vdW-DF2, RPBE, 6 runs (1 to 64 atoms): 74 to 4,094 s each on 16 vCPUs (AMD EPYC, Intel Xeon, Intel Xeon Platinum 8259CL).", "HSE06+rVV10 single point in our DFT code, started from r²SCAN+rVV10's, with searches for lower electronic states, 3 runs (64 atoms): 2,641 to 5,046 s each on 16 vCPUs (Intel Xeon).", "single points in our DFT code, with searches for lower electronic states, by r²SCAN+rVV10 (63 atoms): 884 s on 16 vCPUs (Intel Xeon).", "HSE06+rVV10 single point in our DFT code, started from r²SCAN+rVV10's, with searches for lower electronic states, 2 runs (1 to 63 atoms): 17 to 50 s each on one H200.", "r²SCAN+rVV10 relaxation of the solid metal in our DFT code (1 atoms): 17 s on 8 vCPUs (AMD EPYC)."]}